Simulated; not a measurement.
{"formula": "MgHgS2", "space_group": "P-4m2", "property": "lattice thermal conductivity", "of": {"temperature_K": 300}, "method": {"name": "the phonons' Boltzmann equation with three-phonon, four-phonon and isotope scattering, and wave-like tunnelling between branches, on forces from r²SCAN", "program": "The DFT code, phono3py 4.13 and FourPhonon 1.3, with our own scripts for the force constants", "known_error": "In our test of r²SCAN near 300 K on 7 crystals with such strongly damped phonons, it was typically a factor of 1.4 from the measured value, and mostly too low."}, "notes": ["Mg and Hg are ordered here on sites with like surroundings, over which a real sample may mix them at random. The conductivity is the ordered model's. Scattering by disorder is left out, so the disordered alloy's may be several times lower, above all where it mixes unlike masses.", "The conductivity is a mean over directions, for the perfect lattice as it is at 0 K, whether or not that survives to this temperature.", "The force constants were fitted to the forces in 128 randomly displaced supercells, with Born charges found by perturbation theory with r²SCAN.", "The strongest bonds set the cubic forces' share, which says little of a loosely held atom.", "The carriers' medians are weighted by the heat that each mode carries, and that of the free path needn't be the product of the other two. These medians follow whichever modes still carry the heat, so more scattering can raise them.", "The carriers' speed along a direction is only its part that way, and the figures that name no direction are of the mean.", "Branches are counted from the lowest at each wavevector.", "The phonons' mesh has 3,757 wavevectors, and a listed mode's share of the heat is that of all its equivalent wavevectors together. The modes nearest Γ also stand for the longer waves that the mesh misses, so their shares, and those of the lowest frequencies, depend on the mesh. The four-phonon rates are sampled at random, so the lifetime and share of a mode that is scattered mostly that way can be far off.", "Tunnelling between branches is in the conductivity, and is left out of the shares of the heat and of the medians.", "Wavevectors q are in the reciprocal axes of the conventional cell.", "The values leave out spin–orbit coupling.", "The remaining notes are on the crystal's structure and ground state.", "The gap in r²SCAN is typically 20 to 30% too narrow, by our tests."], "caution": "Some of these results are doubtful; see the notes after them.", "structure": {"cell": {"a": 4.121, "c": 5.711}, "sites": [["Mg", "1a", 0, 0, 0], ["Hg", "1c", 0.5, 0.5, 0.5], ["S", "2g", 0, 0.5, 0.233]], "relaxed_in": "r²SCAN", "starting_structure": "a calculated one, made by putting other elements into a structure from the Materials Project or the Crystallography Open Database and relaxing it with the learned potential PET-OMat"}, "values": {"conductivity_W_per_m_K": 2.4, "conductivity_by_axis_W_per_m_K": {"a": 3.0, "b": 3.0, "c": 1.4}, "isotopically_pure_conductivity_W_per_m_K": 2.5, "conductivity_in_100_nm_grains_W_per_m_K": 2.0, "conductivity_by_axis_within_one_100_nm_grain_W_per_m_K": {"a": 2.5, "b": 2.5, "c": 0.85}, "frequency_below_which_heat_is_carried_in_100_nm_grains_cm-1": {"50%": 98, "90%": 186}, "percent_of_heat_by_the_lowest_three_branches_in_100_nm_grains": 32, "lattice_thermal_diffusivity_mm2_per_s": 1.6, "isochoric_heat_capacity_MJ_per_m3_K": 1.55, "heat_carriers": {"median_free_path_nm": 9.5, "median_speed_km_per_s": 2.4, "median_lifetime_ps": 3.3, "percent_of_heat_capacity_that_carries_half_the_heat": 4.3}, "heat_carriers_along_the_best_direction": {"median_speed_km_per_s": 2.4, "median_lifetime_ps": 2.9, "percent_of_heat_capacity_that_carries_half_the_heat": 2.0}, "heat_carriers_along_the_worst_direction": {"median_speed_km_per_s": 1.5, "median_lifetime_ps": 20, "percent_of_heat_capacity_that_carries_half_the_heat": 0.14}, "frequency_below_which_heat_is_carried_cm-1": {"50%": 91, "90%": 174}, "percent_of_heat_by_frequency_cm-1": {"0 to 50": 40, "50 to 100": 19, "100 to 150": 27, "150 to 200": 6, "200 to 250": 1, "250 to 300": 1, "over 300": 5}, "percent_of_heat_by_branch": {"1": 10, "2": 18, "3": 14, "4": 28, "5": 22, "6": 2, "7 to 12": 7}, "modes_that_carry_the_most_heat": [{"branch": 3, "at": "q = (0, 0, 1/13)", "equivalent_wavevectors": 2, "frequency_cm-1": 17, "speed_km_per_s": 3.6, "lifetime_ps": 110, "percent_of_heat": 2.5}, {"branch": 1, "at": "q = (1/17, 0, 1/13)", "equivalent_wavevectors": 8, "frequency_cm-1": 10, "speed_km_per_s": 1.6, "lifetime_ps": 130, "percent_of_heat": 2.0}, {"branch": 2, "at": "q = (1/17, 0, 0)", "equivalent_wavevectors": 4, "frequency_cm-1": 12, "speed_km_per_s": 2.4, "lifetime_ps": 90, "percent_of_heat": 2.0}, {"branch": 3, "at": "q = (1/17, 0, 0)", "equivalent_wavevectors": 4, "frequency_cm-1": 19, "speed_km_per_s": 3.5, "lifetime_ps": 38, "percent_of_heat": 1.8}, {"branch": 3, "at": "q = (1/17, 0, 1/13)", "equivalent_wavevectors": 8, "frequency_cm-1": 27, "speed_km_per_s": 3.5, "lifetime_ps": 20, "percent_of_heat": 1.5}, {"branch": 1, "at": "q = (1/17, 0, 0)", "equivalent_wavevectors": 4, "frequency_cm-1": 6, "speed_km_per_s": 1.3, "lifetime_ps": 190, "percent_of_heat": 1.2}, {"branch": 2, "at": "q = (1/17, 0, 1/13)", "equivalent_wavevectors": 8, "frequency_cm-1": 11, "speed_km_per_s": 1.6, "lifetime_ps": 81, "percent_of_heat": 1.2}, {"branch": 2, "at": "q = (1/17, 1/17, 0)", "equivalent_wavevectors": 4, "frequency_cm-1": 14, "speed_km_per_s": 1.8, "lifetime_ps": 110, "percent_of_heat": 1.2}], "heat_capacity_weighted_anharmonic_linewidth_percent_of_frequency": 4.1, "cubic_forces_at_classical_thermal_displacements_percent_of_harmonic": 24, "four_phonon_percent_of_heat_carrying_phonons_scattering": 32, "tunnelling_percent_of_conductivity": 4}, "ground_state": {"method": "r²SCAN", "program": "dft", "energy_above_hull_meV_per_atom": 37, "magnetic_order": "none"}, "notes_on_the_results": {"notes": ["The conductivity would be 56% higher without four-phonon scattering, and 2% lower in the relaxation-time approximation.", "Our own correction for the longest sound waves, which phono3py's mesh samples poorly, gives 7% of the conductivity.", "The grains' walls are taken to scatter every phonon. The conductivity in grains includes 0.10 W/(m K) of tunnelling, which was calculated again with the walls' scattering added to the modes' widths. The values by axis within one grain include tunnelling.", "Tunnelling isn't calculated again for the mean values without four-phonon scattering and with one isotope of each element, but is held at 0.10 W/(m K).", "By the fitted force constants, the lowest optical mode at Γ is 53 cm⁻¹, moving the atoms mostly perpendicular to c, with 42% of its kinetic energy on S, 33% on Mg and 25% on Hg; and the lowest mode of the waves that double the cell, at M, is 21 cm⁻¹, moving the atoms mostly along c, with 94% of its kinetic energy on Hg. Under 40 cm⁻¹ the fit can be off by tens of cm⁻¹, and can hide a weak instability. A mode can be low because its atoms are heavy, so these shares needn't show which atom is held most loosely.", "At 300 K its phonons are strongly damped. Heat then also shifts their frequencies, which is left out, and can change the value by a third or more.", "A separate calculation of its harmonic spectrum, by frozen waves, found no imaginary mode at its own wavevectors."]}, "run_times": {"this_property": ["Drawing of randomly displaced supercells: 1 s on 4 vCPUs (AMD EPYC).", "r²SCAN single point, 118 runs: from 5 s (16 atoms, 2×2×2 k-mesh) to 61 s (32 atoms, 2×2×2 k-mesh) on 4 vCPUs, summing to 30 min.", "r²SCAN single point, 14 runs: from 8 s (32 atoms, 12 k-points) to 22 s (32 atoms, 3×3×3 k-mesh) on 16 vCPUs (AMD EPYC), summing to 2.8 min.", "r²SCAN DFPT permittivity and Born charges with their ground state (4 atoms, 150 k-points, 700-point k-mesh for the density and further k-points of its own for the field's response): 56 s on 4 vCPUs (Intel Xeon Platinum 8488C).", "phono3py and FourPhonon, phonon Boltzmann transport with three-phonon scattering and randomly sampled four-phonon processes, after a fit of force constants to given forces (4 atoms, 3,757 three-phonon q-points): 2.4 min on 16 vCPUs (Intel Xeon).", "Together these used 3.5 vCPU-hours."]}}